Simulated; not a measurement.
{"formula": "RbBiGeS4", "space_group": "P2_1/c", "property": "relaxed structure and ground state", "method": {"name": "optB88-vdW", "program": "VASP 6.6.1", "in_general": "The crystal is relaxed with density functional theory in VASP, a plane-wave PAW code, using optB88-vdW, a nonlocal van der Waals functional, with spin. DFT starts from a learned potential's guess (PET-MAD or PET-OMat) where that lies near the starting structure, and from the starting structure too where the guess goes far. A few collinear magnetic orders are tried wherever a moment survives, and the relaxation keeps the starting symmetry unless such an order lowers it. All this is at 0 K, for perfectly ordered crystals, without zero-point energy, spin–orbit coupling or a Hubbard U. VASP gives the energies, forces and stresses, and our own optimiser moves the atoms and the cell, with the stress corrected for the finite cutoff.", "caveats": ["Spin–orbit coupling, which is left out, may narrow this gap. In our tests on 266 insulators with bismuth, pooled over methods from PBE and r²SCAN to hybrids and G₀W₀, it took 0.45 eV off the gap in the median, and up to 1.7."]}, "values": {"volume_Å3_per_atom": 27.35, "density_g_per_cm3": 4.3, "formation_energy_eV_per_atom": -0.719, "band_gap_eV": 1.77, "least_direct_gap_eV": 1.81, "magnetic_order": "none"}, "structure": {"cell": {"a": 6.635, "b": 6.823, "c": 17.822, "beta": 108.35}, "sites": [["Rb", "4e", 0.2249, 0.2526, 0.4659], ["Bi", "4e", 0.2611, 0.213, 0.2201], ["Ge", "4e", 0.2944, 0.7306, 0.8417], ["S", "4e", 0.0871, 0.7569, 0.4186], ["S", "4e", 0.0834, 0.6734, 0.7169], ["S", "4e", 0.469, 0.5121, 0.1353], ["S", "4e", 0.5018, 0.0017, 0.1438]], "relaxed_in": "optB88-vdW", "starting_structure": "a measured one from the Crystallography Open Database", "before_relaxation": {"space_group": "P2_1/c", "cell": {"a": 6.586, "b": 6.856, "c": 17.981, "beta": 109.07}, "sites": [["Rb", "4e", 0.2097, 0.2431, 0.4646], ["Bi", "4e", 0.2653, 0.1829, 0.2193], ["Ge", "4e", 0.2988, 0.7263, 0.8437], ["S", "4e", 0.087, 0.7398, 0.4152], ["S", "4e", 0.0954, 0.6712, 0.719], ["S", "4e", 0.4796, 0.521, 0.1309], ["S", "4e", 0.4964, 0.0103, 0.1426]]}}, "measured": ["Measured at 153 K: a = 6.586 Å, b = 6.856 Å, c = 17.981 Å and β = 109.07° (Yao et al., Inorganic Chemistry, 2002; COD 4319064). The relaxed volume is 0.2% smaller. In the measured cell, the relaxed fractional coordinates put every atom within 0.21 Å of its measured place."], "notes_on_the_results": {"notes": ["Relaxed RbBiGeS₄: space group P2_1/c, 28 atoms in the primitive cell, 27.35 Å³ per atom, 4.30 g/cm³", "Neighbours: Rb has 8 S at 3.29 to 3.59 Å. Bi has 7 S at 2.80 to 3.14 Å. Ge has 4 S (2 at 2.23, 1 at 2.24 and 1 at 2.26 Å) [GeS₄ tetrahedron, angles 103 to 117°]. S1 has 1 Ge at 2.23 Å, 1 Bi at 2.82 Å (Ge–S–Bi 88°) and 3 Rb (1 at 3.35, 1 at 3.54 and 1 at 3.59 Å). S2 has 1 Ge at 2.26 Å, 2 Bi at 2.88 and 2.95 Å and 1 Rb at 3.29 Å. S3 and S4 have 1 Ge at 2.23 to 2.24 Å, 2 Bi at 2.80 to 3.14 Å and 2 Rb at 3.45 to 3.55 Å. The shortest Bi–Ge distance is 3.48 Å and Rb–Ge 3.88 Å.", "Formation energy: −0.719 eV per atom, from bcc Rb (space group Im-3m), rhombohedral Bi (space group R-3m), Ge (space group Fd-3m) and orthorhombic S₈ (space group Fddd).", "Magnetism: no moments survive from a start with parallel spins.", "Band gap (optB88-vdW): 1.77 eV, indirect, from Γ to the zone-boundary point k = (0.5, 0, 0). The least direct gap is 1.81 eV, at the zone-boundary point k = (0.5, 0, 0). Spin–orbit coupling, which is left out, may narrow this gap. In our tests on 266 insulators with bismuth, pooled over methods from PBE and r²SCAN to hybrids and G₀W₀, it took 0.45 eV off the gap in the median, and up to 1.7. Here k is in the reciprocal axes of the conventional cell."]}, "run_times": {"this_calculation": ["VASP, optB88-vdW single point, 2 runs (28 atoms): 3.5 min (9 k-points, spin-polarised, light settings) and 5.1 min (32 k-points) on 32 vCPUs (AMD EPYC).", "The learned potential PET-OMat, finite-difference Hessian to precondition DFT's relaxation (28 atoms): 13 s on 4 vCPUs (AMD EPYC).", "VASP, optB88-vdW relaxation (28 atoms, 9 k-points, 6 steps): 13 min on 32 vCPUs (AMD EPYC).", "VASP, optB88-vdW single point with band energies (28 atoms, 12 k-points, bands at 73 k-points): 21 min on 32 vCPUs (AMD EPYC).", "Together these used 23 vCPU-hours."]}}